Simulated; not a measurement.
{"formula": "SrY2Si3O10", "space_group": "P-1", "property": "point defect", "of": {"defect": "Y on Sr's site"}, "method": {"name": "r²SCAN supercell at one k-point, searched from several starting structures in PBEsol, corrected for its size, and set against HSE06's band edges", "program": "VASP 6.6.1, with our DFT code for the band edges and the permittivity, and pydefect 0.10.1 for the correction"}, "notes": ["Charges from +1 to −3 were calculated, in a supercell of 64 atoms whose images lie 9.5 Å apart. There, at one mean-value k-point, away from Γ, VASP relaxed 19 defect structures with PBEsol, and then, with r²SCAN, the best at each charge that the defect held. A relaxation stops, often at its first step in the second functional, once it is predicted to gain under 4 meV more in the first or 8 meV in the second, and that gain is counted. One that runs out of steps may have up to 50 meV left. The size correction (after Kumagai and Oba) uses a static permittivity of 8.7 to 11.2 by axis.", "The remaining notes are on the crystal's structure and ground state.", "The gap in r²SCAN is typically 20 to 30% too narrow, by our tests."], "caution": "Some of these results are doubtful; see the notes after them.", "structure": {"cell": {"a": 6.763, "b": 6.901, "c": 9.281, "alpha": 72.31, "beta": 86.39, "gamma": 88.05}, "sites": [["Sr", "2i", 0.0977, 0.4057, 0.3179], ["Y", "2i", 0.3406, 0.237, 0.6903], ["Y", "2i", 0.3609, 0.7458, 0.9927], ["Si", "2i", 0.1651, 0.8583, 0.3319], ["Si", "2i", 0.1726, 0.2272, 0.0412], ["Si", "2i", 0.3791, 0.755, 0.6273], ["O", "2i", 0.0303, 0.2781, 0.618], ["O", "2i", 0.0329, 0.7088, 0.0371], ["O", "2i", 0.1153, 0.0855, 0.2195], ["O", "2i", 0.2397, 0.8859, 0.4883], ["O", "2i", 0.2698, 0.5445, 0.7169], ["O", "2i", 0.3184, 0.3994, 0.0656], ["O", "2i", 0.3226, 0.1029, 0.9546], ["O", "2i", 0.3308, 0.7427, 0.2506], ["O", "2i", 0.3862, 0.8945, 0.7404], ["O", "2i", 0.4116, 0.2929, 0.4482]], "relaxed_in": "r²SCAN", "starting_structure": "a measured one from the Crystallography Open Database"}, "values": {"host_band_gap_eV": 6.82, "stable_charges": null, "transition_levels": [{"charges": "+1/0", "above_valence_band_eV": null, "below_conduction_band_eV": null}, {"charges": "0/-1", "above_valence_band_eV": null, "below_conduction_band_eV": null}, {"charges": "-1/-2", "above_valence_band_eV": 6.61, "below_conduction_band_eV": 0.2}, {"charges": "-2/-3", "above_valence_band_eV": 6.76, "below_conduction_band_eV": 0.06}], "formation_energy_with_fermi_level_at_valence_band_top_eV": {"+1": -3.91, "0": null, "-1": 8.19, "-2": 14.8, "-3": 21.56}, "formation_energy_with_fermi_level_in_mid_gap_eV": -0.5, "growth_for_these_energies": {"favours_the_defect": "most", "chemical_potentials_from_elements_at_0_K_eV": {"Y": -3.03, "Sr": -2.51}, "in_equilibrium_with": ["elemental Si", "solid Y₂Si₂O₇ from the Materials Project", "solid SrY₄Si₃O₁₃ (structure by analogy)"]}, "opposite_growth": {"chemical_potentials_from_elements_at_0_K_eV": {"Y": -8.34, "Sr": -5.93}, "in_equilibrium_with": ["O₂ gas at 1000 K and 1 bar", "solid SrSiO₃ from the Materials Project"], "adds_to_formation_energy_eV": 1.89}, "unpaired_electrons": {"+1": 0, "0": 1, "-1": 0, "-2": 1, "-3": 0}}, "ground_state": {"method": "r²SCAN", "program": "our DFT code", "energy_above_hull_meV_per_atom": 0, "magnetic_order": "none"}, "notes_on_the_results": {"notes": ["Aligned by the mean electrostatic potential, HSE06's valence-band top lies 0.81 eV below r²SCAN's, and its conduction-band bottom 0.26 eV above r²SCAN's, whose gap is 5.74 eV with the supercell's settings. Unless it is said below, a deep level stays put while those edges move, so its depth changes by that edge's shift.", "The charges' crossing (+1/−1) lies 6.05 eV above the valence-band top.", "At a charge of +1, it has 8 O at 2.27 to 2.70 Å, where Sr had 8 O at 2.49 to 2.85 Å. At a charge of −1, it has 7 O at 2.23 to 2.73 Å, where Sr had 8 O at 2.49 to 2.85 Å (of which 1 O is now 2.93 Å away), and lies 0.4 Å off the site, and one O atom has moved 0.8 Å off its site. At a charge of −2, with one unpaired electron and 56% of the atoms' spin on two Y, it has 7 O at 2.25 to 2.70 Å, where Sr had 8 O at 2.49 to 2.85 Å (of which 1 O is now 2.87 Å away), and lies 0.4 Å off the site, and one O atom has moved 0.8 Å off its site. At a charge of −3, it has 8 O at 2.29 to 2.88 Å, where Sr had 8 O at 2.49 to 2.85 Å (of which 1 O is now 3.31 Å away), and 2 O atoms have moved 0.8 to 1.0 Å off their sites. At a charge of 0 the defect has the localised electron. 82% of its orbital is on one Y. The Y's 8 bonds to O, of 2.27 to 2.70 Å, lengthen by between 0.01 and 0.14 Å.", "The following capture's numbers are only for information, and aren't settled, since the energy of one of its two charges isn't. At a charge of 0 the defect can capture a hole from the valence-band top, which frees 5.52 eV. The atoms then move, by 2.0 amu^½ Å in mass-weighted distance, and give 1.01 eV to phonons, so the emission peaks at 4.52 eV. Of that relaxation, 0.46 eV is the correction for the cell's size, mostly for the ions' polarisation beyond it. The motion and its forces are only those within the cell. By the forces that set off that motion, the phonons' mean energy is 70 meV, and so the Huang–Rhys factor is 14. That makes the band 0.63 eV wide at half its height in the cold, and 0.67 eV at 300 K. The two states' parabolas cross 5.1 eV up, which is the classical barrier to capture without light. Any error in HSE06's gap passes into these energies.", "That near the conduction-band bottom, and at so high a charge, (−1/−2) and (−2/−3) may not lie in the gap at all, given the error of the correction for the cell's size.", "At a charge of 0 the electron settles deeply on Y, whose empty d levels r²SCAN may put far too low, so that charge's energy and levels aren't settled.", "These numbers aren't settled, and are only for information. The charges that came out stable are +1, 0, −1, −2 and −3. With the Fermi level at the valence-band top, the formation energy came out at 1.61 eV at a charge of 0. A localised carrier's energy is from an orbital of the distorted cell without it, and moves with its band edge from r²SCAN to HSE06. Counted from the valence-band top, the runs put the level (+1/0) at 5.52 eV and the level (0/−1) at 6.57 eV.", "O₂ is taken as no richer than at 1000 K and 1 bar, and all else is at 0 K. With the Fermi level less than 3.91 eV above the valence-band top its energy is below zero, so it would form until it had pushed the Fermi level back.", "The level (−1/−2) lies inside r²SCAN's own conduction band, and would leave the gap if it moved with that edge to HSE06's. The level (−2/−3) lies inside r²SCAN's own conduction band, and would leave the gap if it moved with that edge to HSE06's. By this method, the last electron at a charge of −2 and −3 is bound hardly more deeply, if at all, than one that traps itself in the perfect crystal, which gains 0.49 eV with its self-interaction avoided. So it may belong or pass to the host, and those charges may not be stable. The charge −2 is stable by only 0.07 eV, which is within this method's error, so it may not be stable at all. This Y has its usual valence at a charge of +1, so at −2 and −3 the last electrons may be trapped on the host's atoms beside it. Only the nearest neighbours are listed, so longer bonds may be left out. Where Y has a partly filled d shell, its levels are less sure, since r²SCAN misplaces such a shell. HSE06 often makes so wide a gap too narrow, by a few tenths of an eV or, in the widest, by over 2 eV, so levels may lie further from one edge or both than is given, and one just inside the true gap may be missed. The edges' error also passes into the formation energies of charged states, and of those with a shallow or localised carrier."], "on_the_method": {"known_error": "This sort of defect wasn't checked systematically, but donors' levels deeper than 0.1 eV were 0.4 eV from measured ones on average, and anion vacancies' 0.6 eV; formation energies were 0.5 eV off for Schottky and Frenkel pairs, nearly all in halides, and a like calculation of neutral oxygen vacancies was 0.8 eV off."}}, "run_times": {"this_property": ["Our DFT code, r²SCAN single point (32 atoms, 24 k-points): 6 s on 16 vCPUs (AMD EPYC).", "Our DFT code, HSE06 single point with band energies (32 atoms, 18 k-points, bands at 1 k-point): 2.8 min on 16 vCPUs (AMD EPYC).", "Our DFT code, r²SCAN single point with band energies (32 atoms, 54 k-points, bands at 4 k-points): 13 s on 16 vCPUs (Intel Xeon).", "Our DFT code, r²SCAN DFPT Γ-point phonons, permittivity and Born charges with their ground state (32 atoms, 24 k-points, further k-points of its own for the field's response): 86 s on 16 vCPUs (AMD EPYC).", "pydefect, finite-size charge corrections, 27 runs: 2 to 4 s each on 4 vCPUs, summing to 68 s.", "Its runs, timed or not, include those on the perfect crystal, and any on an element, but not those behind its hull of competing phases."]}}